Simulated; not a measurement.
{"formula": "Ba4Y2Cu5PdO14", "space_group": "Fmmm", "property": "relaxed structure and formation energy", "method": {"name": "r²SCAN+U (U = 3 eV on Cu)", "program": "dft", "known_error": "On oxides, oxysalts and halides of mono- and divalent Cu in our tests, each left out of the fit of its elements' energies, it missed measured formation enthalpies by 0.02 eV per atom on average. Its competing phases and elements may have used any of our builds. Put on one zero, their energies agreed within 0.13 meV per atom in nine of ten, but about one magnetic run in fifty ended in another state."}, "notes": ["A learned potential took the relaxation's first steps, and DFT finished it. No distortion of lower symmetry was looked for, except any that an order of spins or orbitals brings, so the crystal may be unstable against one.", "The hull is built from a list of measured and predicted phases of these elements, in the same method. Most of those were relaxed by a learned potential and then loosely by DFT, which in a few left the potential's cell as it was.", "The energies of the metals with a U, and of O₂, F₂ and Cl₂, each have a shift that is fitted to measured formation enthalpies.", "The states at the Fermi level are averaged over about 0.1 eV.", "A label such as Cu1 counts that element's sites, in the structure's order.", "The relaxed crystal is itself among the listed phases, one from the Materials Project.", "r²SCAN+U can choose the wrong magnetic order, or give one to a crystal that really has none."], "caution": "Some of these results are doubtful; see the notes after them.", "structure": {"cell": {"a": 7.685, "b": 7.786, "c": 23.492}, "sites": [["Ba", "16j", 0.25, 0.25, 0.0945], ["Y", "8f", 0.25, 0.25, 0.25], ["Cu", "4a", 0, 0, 0], ["Cu", "8i", 0, 0, 0.1798], ["Cu", "8i", 0, 0, 0.3197], ["Pd", "4b", 0, 0, 0.5], ["O", "8h", 0, 0.242, 0], ["O", "8i", 0, 0, 0.0789], ["O", "8i", 0, 0, 0.417], ["O", "16m", 0, 0.2497, 0.1893], ["O", "16n", 0.2496, 0, 0.1895]], "relaxed_in": "r²SCAN+U (U = 3 eV on Cu)", "before_relaxation": {"source": "a calculated one from the Alexandria database", "space_group": "Fmmm", "cell": {"a": 7.687, "b": 7.891, "c": 23.831}, "sites": [["Ba", "16j", 0.25, 0.25, 0.0918], ["Y", "8f", 0.25, 0.25, 0.25], ["Cu", "4a", 0, 0, 0], ["Cu", "8i", 0, 0, 0.1771], ["Cu", "8i", 0, 0, 0.3217], ["Pd", "4b", 0, 0, 0.5], ["O", "8h", 0, 0.241, 0], ["O", "8i", 0, 0, 0.0801], ["O", "8i", 0, 0, 0.4158], ["O", "16m", 0, 0.25, 0.1895], ["O", "16n", 0.2496, 0, 0.1904]]}}, "values": {"formation_energy_eV_per_atom": -2.087, "energy_above_hull_meV_per_atom": 27, "band_gap_eV": 0.0, "states_at_fermi_level_per_eV_per_atom": 0.18, "unenhanced_sommerfeld_coefficient_mJ_per_K2_per_mol_of_atoms": 0.42, "density_g_per_cm3": 6.5, "volume_Å3_per_atom": 13.52, "magnetic_order": "ferrimagnetic", "kind_of_order_is_decided_in_this_method": false, "net_moment_μB_per_formula_unit": 1.25, "dimensions_of_bonding": 3, "is_polar": false, "nearest_neighbours_Å": {"Cu–O": 1.85, "Pd–O": 1.95, "Y–O": 2.39, "Ba–O": 2.75}, "neighbours": {"Ba": "10 O at 2.75 to 2.96 Å", "Y": "8 O (4 at 2.39 and 4 at 2.41 Å) [YO₈ cube]", "Cu1": "4 O (2 at 1.85 and 2 at 1.88 Å) [CuO₄ square]", "Cu2 and Cu3": "5 O (4 at 1.93 to 1.96 and 1 at 2.29 to 2.37 Å) [CuO₅ square pyramid]", "Pd": "4 O (2 at 1.95 and 2 at 2.01 Å) [PdO₄ square]", "O1": "1 Cu at 1.88 Å, 1 Pd at 2.01 Å (Cu–O–Pd 180°) and 4 Ba at 2.94 Å", "O2": "2 Cu at 1.85 and 2.37 Å (180° apart) and 4 Ba at 2.76 Å", "O3": "1 Pd at 1.95 Å, 1 Cu at 2.29 Å (Pd–O–Cu 180°) and 4 Ba at 2.75 Å", "O4 and O5": "2 Cu at 1.93 to 1.96 Å (167° apart), 2 Y at 2.39 to 2.41 Å and 2 Ba at 2.94 to 2.96 Å"}, "shortest_distances_of_other_pairs_Å": {"Y–Cu": 3.19, "Cu–Cu": 3.29, "Ba–Cu": 3.39, "Ba–Pd": 3.52, "Ba–Y": 3.65, "Ba–Ba": 3.84, "Y–Y": 3.84, "Cu–Pd": 3.84}, "lowest_mixture_of_other_formulas": [{"formula": "BaY2CuO5", "space_group": "Pnma", "share_of_atoms": 0.346, "formation_energy_eV_per_atom": -3.066, "structure_is_from": "the Materials Project"}, {"formula": "Ba4Pd3O9", "space_group": "P1", "share_of_atoms": 0.205, "formation_energy_eV_per_atom": -1.974, "structure_is_by_analogy": true}, {"formula": "CuO", "space_group": "C2/c", "share_of_atoms": 0.154, "formation_energy_eV_per_atom": -0.813, "structure_is_from": "the Materials Project"}, {"formula": "BaCuO2", "space_group": "Cmcm", "share_of_atoms": 0.154, "formation_energy_eV_per_atom": -1.914, "structure_is_from": "the Materials Project"}, {"formula": "Ba2Cu3O6", "space_group": "P2/m", "share_of_atoms": 0.141, "formation_energy_eV_per_atom": -1.617, "structure_is_from": "Alexandria"}], "energy_above_that_mixture_meV_per_atom": 27}, "notes_on_the_results": {"notes": ["Through its 10 O, Ba shares faces with 4 Ba, 1 Y and 4 Cu, edges with 1 Ba, 2 Cu and 2 Pd, and corners with 6 Ba and 4 Y. Through its 8 O, Y shares faces with 2 Ba, edges with 4 Y and 8 Cu, and corners with 8 Ba. Through its 4 O, Cu1 shares edges with 8 Ba, and corners with 2 Cu (Cu–O–Cu 180°) and 2 Pd. Through its 5 O, Cu2 shares faces with 4 Ba, edges with 4 Y, and corners with 5 Cu (Cu–O–Cu 167 to 180°). Through its 5 O, Cu3 shares faces with 4 Ba, edges with 4 Y, and corners with 4 Cu (Cu–O–Cu 167°) and 1 Pd. Through its 4 O, Pd shares edges with 8 Ba, and corners with 4 Cu.", "The formation energy is relative to bcc Ba, hcp Y (ferromagnetic in r²SCAN, unlike the real metal; the moments lower that metal by about 40 meV per Y atom), Cu's fitted energy, fcc Pd (ferromagnetic in r²SCAN, unlike the real metal; the moments lower that metal by about 10 meV per Pd atom) and O₂'s fitted energy.", "Another structure of this formula, one from the Materials Project in space group Pmmm, lies 3 meV per atom below the crystal, which counts as a tie, and has nearly the same volume.", "The magnetic order is undecided, since the lowest states are too close to rank with confidence.", "Occupations of the d shells' natural orbitals, out of 1 for each spin, with U = 3 eV on Cu: Cu1, majority 1.00 × 2, 0.99, 0.97, 0.74 and minority 1.00 × 2, 0.99, 0.97, 0.60; Cu2, majority 1.00 × 3, 0.97 × 2 and minority 1.00 × 3, 0.96, 0.44; Cu3, majority 1.00 × 3, 0.98, 0.97 and minority 1.00 × 3, 0.97, 0.44.", "The electrons with a U may settle in several states, and this is the lowest that a search found in this cell.", "The crystal comes out as a metal with its U, which suits insulators: a U favours moments, and an order of charges or orbitals that would open a gap can be missed."]}, "run_times": {"relaxation_and_ground_state": ["The learned potential PET-MAD, first guess at the structure, which DFT may not use (26 atoms): 15 s on 4 vCPUs (AMD EPYC).", "r²SCAN+U single point, 5 runs (26 atoms): from 26 s (64 k-points, light settings) to 66 s (25 k-points, spin-polarised) on 4 vCPUs (Intel Xeon), summing to 3.0 min.", "r²SCAN+U single point, 50 runs (spin-polarised): from 11 s (26 atoms, 64 k-points, light settings) to 2.8 min (52 atoms, 200 k-points) on 16 vCPUs, summing to 31 min.", "r²SCAN+U search for the lowest filling of the orbitals, 2 runs (26 atoms, 9 k-points, spin-polarised, light settings): 38 s to 5.4 min each on 4 vCPUs (Intel Xeon).", "r²SCAN+U relaxation, 5 runs (spin-polarised): from 43 s (26 atoms, 100 k-points, 8 steps) to 5.2 min (52 atoms, 50 k-points, 10 steps) on 16 vCPUs (AMD EPYC), summing to 11 min.", "r²SCAN+U single point (26 atoms, 64 k-points, spin-polarised, light settings): 50 s on 16 vCPUs (AMD EPYC).", "r²SCAN+U single point with band energies (26 atoms, 400 k-points, bands at 110 k-points, spin-polarised): 75 s on 16 vCPUs (AMD EPYC).", "Together these used 12 vCPU-hours."]}}